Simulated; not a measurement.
{"formula": "Zr5MnRu4", "space_group": "P4/mmm", "property": "Bader charges", "method": {"name": "r²SCAN, with Bader's analysis of the density", "program": "our DFT code", "known_error": "In our tests on over 100 crystals, our DFT code's and VASP's mean charges of an element differed by 0.01 e in the median, and by about 0.3 e at most, in perchlorates, where our DFT code's match a calculation with all the electrons."}, "notes": ["Sites are numbered by element in the order of the structure's list, and are given only where an element's atoms differ by 0.05 e or more.", "A Bader charge is not an oxidation state: in a salt it's usually smaller, and in an alloy it also counts how the atoms share the space.", "Our own script averages the atoms' charges, and gives any maximum of the density on a bond between two like atoms of a non-metal or metalloid to those atoms.", "Electrons between the atoms, as in an electride, count as an atom's unless the density has a maximum there.", "The remaining notes are on the crystal's structure and ground state.", "r²SCAN can give a metal moments that are too large, or that the real one lacks, and can choose the wrong order."], "caution": "The crystal's structure or ground state is in some doubt; see the notes after the results.", "structure": {"cell": {"a": 3.246, "c": 16.673}, "sites": [["Zr", "1a", 0, 0, 0], ["Zr", "2g", 0, 0, 0.1969], ["Zr", "2g", 0, 0, 0.3934], ["Mn", "1d", 0.5, 0.5, 0.5], ["Ru", "2h", 0.5, 0.5, 0.0982], ["Ru", "2h", 0.5, 0.5, 0.294]], "relaxed_in": "r²SCAN", "starting_structure": "a calculated one from the Alexandria database"}, "values": {"mean_charges_e": {"Zr": 1.43, "Mn": -0.82, "Ru": -1.58}, "charges_of_unlike_sites_e": {"Zr1": 1.55, "Zr2": 1.55, "Zr3": 1.24, "Ru1": -1.55, "Ru2": -1.61}, "mean_basin_volumes_Å3": {"Zr": 13.8, "Mn": 19.4, "Ru": 21.8}}, "ground_state": {"method": "r²SCAN", "program": "our DFT code", "energy_above_hull_meV_per_atom": 32, "magnetic_order": "ferromagnetic", "kind_of_order_is_decided_in_this_method": false}, "notes_on_the_results": {"notes": ["The remaining notes are on the crystal's structure and ground state.", "The magnetic order is undecided, since the lowest states are too close to rank with confidence."]}, "run_times": {"this_property": ["Our DFT code, r²SCAN single point with Bader charges (10 atoms, 968 k-points, spin-polarised): 38 s on 16 vCPUs (AMD EPYC)."]}}